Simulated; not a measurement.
{"material": "Pbcn Mo₂C(010) on R3m NiS(02-21)", "family": "joints between two conductors", "design": {"substrate": "NiS", "film": "Mo2C", "fit": 1}, "method": "One abrupt interface between two stoichiometric slabs in vacuum, at 0 K, with the film strained to the substrate. Indices are on the axes of each space group's standard setting. Each crystal was relaxed beforehand in r²SCAN+rVV10 in VASP. The learned potential PET-MAD ranked its faces and endings, and with D3 chose the arrangement, and but for magnetic metals and some other magnets set the film's thinning and inner displacements and each slab's far face, which DFT holds as they are. r²SCAN+rVV10 in our DFT code (PAW, 480 eV, dipole correction) relaxed up to 6 Å on each side of the interface, and the same atoms of each slab alone, for up to three pairs of endings. The values are those of the pair with the highest work of separation less the cost of its two cuts, which is the potential's less what the bare slabs gain in DFT.", "check_against_measurements": {"summary": "The works were compared with published values for 30 pairs. The 6 pairs of solid elements, whose values rest on estimated surface energies, were 0.27 J/m² off (root mean square), but the 24 of a metal on a carbide, nitride or boride, mostly measured as liquid drops and then raised by 28% (the median by which the solid metals' calculated surface energies exceed their liquids' measured surface tensions), were 1.3 J/m² too high on average, and their differences hardly beat predicting none (1.15 against 1.26 J/m²). The work functions of 41 faces, nearly all of elements, were 0.31 eV off, and 0.11 eV too low on average. Works between other compounds, and the distance, are unchecked. About a fifth of the library was added after this comparison: most of its magnets, ordered alloys and semimetals, every crystal of over 24 atoms, and those with Pr, Nd or a noble gas.", "properties": {"work of separation": {"bar": "missed, with an error in a change of 1.18 J/m², against a bar of 0.45 and 1.44 for predicting no change", "least_change_taken_as_resolved": "1.45 J/m²"}, "contact potential": {"bar": "missed, with an error in a change of 0.41 eV, against a bar of 0.30 and 0.82 for predicting no change", "least_change_taken_as_resolved": "0.45 eV"}}}, "warnings": ["Nothing tests how far the two crystals would react in time, or whether this interface could be grown. Other faces, endings or oxygen contents can give very different values."], "caution": "Some of these results are doubtful; see the notes after them.", "substrate": {"formula": "NiS", "space_group": "R3m", "lattice_lengths_A": [9.471, 9.471, 3.118], "face": "(02-21)", "cells_in_the_ending": 1, "outer_planes_before_relaxing": "Ni, S₂ at 0.9 Å, Ni₂ at 1.2 Å, S at 1.7 Å", "on_the_relaxed_bare_face": "each element's outermost atom lies at a depth of 0.0 Å for S and 0.6 Å for Ni", "bare_work_function_eV": 5.38}, "film": {"formula": "Mo2C", "space_group": "Pbcn", "lattice_lengths_A": [4.721, 6.046, 5.207], "face": "(010)", "cells_in_the_ending": 1, "outer_planes_before_relaxing": "Mo₂C, Mo₂C at 1.5 Å", "on_the_relaxed_bare_face": "each element's outermost atom lies at a depth of 0.0 Å for C and 0.2 Å for Mo", "note": "The lattice lengths are the unstrained crystal's, and the bare levels the strained film's.", "bare_work_function_eV": 4.41}, "fit": "4 cells of Mo₂C(010) on 3 of NiS(02-21), with [100] along [2-1-10], in 97.6 Å² and 186 atoms; the film is strained by +0.3% and −1.1% in the plane and +0.5% along its normal", "values": {"work_of_separation_J_per_m2": 3.25, "shortest_distance_across_A": 1.9, "contact_potential_eV": -0.98}, "standard_errors": {"work_of_separation_J_per_m2": 0.16, "contact_potential_eV": 0.11, "shortest_distance_across_A": 0.01}, "definitions": {"work_of_separation_J_per_m2": "The energy to part the interface into two relaxed slabs, with the film still strained.", "shortest_distance_across_A": "The shortest distance between an atom of the substrate and one of the film.", "contact_potential_eV": "The film's work function less the substrate's, on the bare faces that join.", "standard_errors": "Rough allowances for tied endings, a field in a slab, charge in r²SCAN's bands or a semimetal's gap on the k-mesh. They aren't statistical, and leave out the method's own error."}, "search": ["the learned potential PET-MAD, with D3's dispersion, relaxed 32 placings of 2 pairs of endings, and has a work of separation of 3.19 J/m² for this one", "NiS ends, before relaxing and in one cell of its face, in Ni, S₂ at 0.9 Å, Ni₂ at 1.2 Å, S at 1.7 Å", "Mo₂C ends, before relaxing and in one cell of its face, in Mo₂C, Mo₂C at 1.5 Å"], "other_endings": ["in the same DFT with Mo₂C ending in another arrangement of the same planes, which ranks 0.32 J/m² behind: contact potential −1.19 eV and work of separation 2.94 J/m², with a bare work function of 4.19 eV for Mo₂C and C–Ni nearest across (its joined cell's furthest atom, of S, moved 1.02 Å; less sure, for the start of a reaction or of mixing)", "another pair of endings ties with the first, in this ranking or in the potential's alone, so its values could have come first"], "bonding": "shortest distance across 1.90 Å (C–Ni, the film's atom first); contacts within 1.17 times their covalent radii and 0.7 Å of both atoms' shortest: C–Ni 3.1 per nm² at 1.90–1.96 Å, Mo–S 11.3 per nm² at 2.33–2.58 Å, Mo–Ni 7.2 per nm² at 2.55–2.85 Å", "structure": {"cell_A": [[-7.667, 5.561, 0.0], [-2.215, -11.121, 0.0], [0.0, 0.0, 38.4]], "symbols": "S Ni Ni S S Ni S Ni Ni S S Ni S Ni Ni S S Ni S Ni Ni S S Ni S Ni Ni S S Ni S Ni Ni S S Ni S Ni Ni S S Ni S Ni Ni S S Ni S Ni Ni S S Ni S Ni Ni S S Ni S Ni Ni S S Ni S Ni Ni S S Ni S Ni Ni S S Ni S Ni Ni S S Ni S Ni Ni S S Ni Mo Mo C C Mo Mo Mo Mo C C Mo Mo Mo Mo C C Mo Mo Mo Mo C C Mo Mo Mo Mo C C Mo Mo Mo Mo C C Mo Mo Mo Mo C C Mo Mo Mo Mo C C Mo Mo Mo Mo C C Mo Mo Mo Mo C C Mo Mo Mo Mo C C Mo Mo Mo Mo C C Mo Mo Mo Mo C C Mo Mo Mo Mo C C Mo Mo Mo Mo C C Mo Mo Mo Mo C C Mo Mo", "substrate_atoms": 90, "positions_from_the_learned_potential_A": [[-2.37, -3.27, 7.47], [-4.32, -3.84, 8.09], [-2.3, -5.3, 8.1], [-5.16, -1.82, 8.03], [-7.79, 0.09, 8.03], [-1.4, -1.93, 8.92], [-3.4, -4.69, 9.89], [-7.28, 0.19, 10.24], [-5.22, -1.3, 10.24], [-8.13, 2.24, 10.58], [-3.01, -1.47, 10.58], [-2.5, -3.45, 11.5], [-0.44, -0.61, 12.23], [-2.49, -1.31, 12.76], [-8.14, 2.78, 12.76], [-1.54, -4.83, 13.06], [-4.12, -2.96, 13.06], [-3.6, -4.89, 14.0], [-1.46, -2.17, 14.81], [-3.55, -2.66, 15.12], [-1.47, -4.34, 15.19], [-4.3, -0.69, 15.6], [-6.98, 1.08, 15.56], [-0.51, -0.75, 16.08], [-2.28, -3.07, 18.33], [-6.4, 1.47, 17.65], [-4.54, -0.19, 17.78], [-6.65, 3.49, 18.48], [-2.67, 0.06, 18.87], [-0.93, -1.22, 18.49], [-4.19, 2.29, 7.47], [-6.14, 1.72, 8.09], [-4.12, 0.26, 8.1], [-6.98, 3.74, 8.03], [-1.94, 0.09, 8.03], [-5.43, -7.49, 8.92], [-5.22, 0.87, 9.89], [-1.43, 0.19, 10.24], [-7.04, 4.26, 10.24], [-4.5, -8.88, 10.58], [-7.04, -7.04, 10.58], [-4.32, 2.11, 11.5], [-4.47, -6.17, 12.23], [-6.52, -6.87, 12.76], [-4.51, -8.34, 12.76], [-3.35, 0.73, 13.06], [-5.93, 2.6, 13.06], [-5.39, 0.61, 13.96], [-5.52, -7.57, 14.73], [-5.37, 2.74, 15.23], [-3.33, 1.33, 15.21], [-8.35, -6.32, 15.51], [-3.4, -9.9, 15.72], [-4.68, -6.14, 16.28], [-4.32, 1.96, 17.13], [-2.75, -9.96, 17.87], [-8.27, -5.71, 17.61], [-3.31, -8.04, 18.71], [-6.1, -5.76, 18.08], [-5.33, -7.72, 18.13], [-8.22, -3.27, 7.47], [-2.51, -9.4, 8.09], [-8.15, -5.3, 8.1], [-3.35, -7.38, 8.03], [-5.97, -5.47, 8.03], [-7.25, -1.93, 8.92], [-9.25, -4.69, 9.89], [-5.47, -5.37, 10.24], [-3.4, -6.86, 10.24], [-6.32, -3.32, 10.58], [-8.86, -1.47, 10.58], [-8.35, -3.45, 11.5], [-6.29, -0.61, 12.23], [-8.34, -1.31, 12.76], [-6.32, -2.78, 12.76], [-7.39, -4.83, 13.06], [-2.3, -8.52, 13.06], [-9.41, -4.94, 13.98], [-7.39, -2.07, 14.74], [-1.78, -8.34, 15.28], [-7.32, -4.24, 15.2], [-2.56, -6.24, 15.79], [-5.1, -4.21, 15.55], [-6.36, -0.88, 16.29], [-8.48, -3.55, 17.21], [-4.22, -3.88, 19.11], [-2.2, -5.08, 17.56], [-5.4, -2.24, 18.08], [-7.95, 0.06, 18.52], [-7.54, -2.14, 18.47], [-4.03, -4.07, 30.71], [-3.45, -6.63, 30.71], [-5.26, -7.42, 30.93], [-5.66, -3.96, 29.39], [-5.67, -6.04, 29.33], [-4.84, -8.82, 29.33], [-3.32, -6.74, 27.87], [-4.17, -3.95, 27.87], [-7.18, -6.04, 27.85], [-3.74, -5.35, 26.33], [-4.79, -8.85, 26.32], [-5.72, -6.01, 26.33], [-4.2, -3.93, 24.84], [-3.29, -6.76, 24.83], [-5.26, -7.43, 24.84], [-5.66, -3.96, 23.32], [-5.68, -6.05, 23.27], [-4.84, -8.79, 23.27], [-3.29, -6.73, 21.83], [-4.17, -3.96, 21.86], [-7.15, -6.04, 21.67], [-3.7, -5.32, 20.3], [-4.89, -8.93, 20.37], [-5.55, -6.15, 20.32], [-1.0, 0.1, 30.71], [-8.1, 3.11, 30.71], [-2.23, -3.25, 30.93], [-2.63, 0.21, 29.39], [-2.65, -1.87, 29.33], [-1.82, -4.65, 29.33], [-7.96, 2.99, 27.87], [-1.15, 0.22, 27.87], [-4.15, -1.87, 27.85], [-0.72, -1.18, 26.33], [-1.77, -4.68, 26.32], [-2.7, -1.84, 26.33], [-1.16, 0.25, 24.86], [-7.93, 2.96, 24.85], [-2.23, -3.28, 24.84], [-2.64, 0.23, 23.38], [-2.66, -1.88, 23.31], [-1.84, -4.64, 23.25], [-7.99, 2.98, 21.93], [-1.12, 0.21, 21.96], [-4.19, -1.85, 21.82], [-0.72, -1.18, 20.44], [-1.83, -4.55, 20.26], [-2.6, -1.9, 20.44], [-7.86, -1.29, 30.71], [-7.29, -3.85, 30.71], [-9.09, -4.64, 30.93], [-1.82, -6.74, 29.39], [-1.84, -8.82, 29.33], [-8.67, -6.04, 29.33], [-7.15, -3.96, 27.87], [-8.01, -1.17, 27.87], [-3.34, -8.82, 27.85], [-7.58, -2.57, 26.33], [-8.63, -6.07, 26.32], [-1.89, -8.79, 26.33], [-8.05, -1.15, 24.84], [-7.11, -3.98, 24.84], [-9.07, -4.65, 24.83], [-1.84, -6.73, 23.34], [-1.8, -8.83, 23.26], [-8.64, -6.02, 23.25], [-7.12, -3.95, 21.83], [-7.99, -1.18, 21.92], [-3.31, -8.83, 21.77], [-7.6, -2.53, 20.34], [-8.78, -6.0, 20.3], [-1.78, -8.88, 20.3], [-4.83, 2.88, 30.71], [-4.26, 0.33, 30.71], [-6.07, -0.47, 30.93], [-6.47, 2.99, 29.39], [-6.48, 0.91, 29.33], [-5.65, -1.87, 29.33], [-4.13, 0.21, 27.87], [-4.98, 3.0, 27.87], [-7.98, 0.91, 27.85], [-4.55, 1.6, 26.33], [-5.6, -1.9, 26.32], [-6.53, 0.94, 26.33], [-5.01, 3.03, 24.85], [-4.1, 0.18, 24.87], [-6.08, -0.47, 24.85], [-6.46, 3.0, 23.34], [-6.49, 0.9, 23.28], [-5.67, -1.87, 23.31], [-4.16, 0.23, 21.94], [-4.95, 2.99, 21.89], [-7.97, 0.9, 21.72], [-4.59, 1.61, 20.42], [-5.71, -1.69, 20.34], [-6.41, 0.82, 20.28]], "relaxed_positions_A": [[-2.37, -3.27, 7.47], [-4.32, -3.84, 8.09], [-2.3, -5.3, 8.1], [-5.16, -1.82, 8.03], [-7.79, 0.09, 8.03], [-1.4, -1.93, 8.92], [-3.4, -4.69, 9.89], [-7.28, 0.19, 10.24], [-5.22, -1.3, 10.24], [-8.13, 2.24, 10.58], [-3.01, -1.47, 10.58], [-2.5, -3.45, 11.5], [-0.44, -0.61, 12.23], [-2.49, -1.31, 12.76], [-8.14, 2.78, 12.76], [-1.54, -4.83, 13.06], [-4.12, -2.96, 13.06], [-3.6, -4.91, 14.0], [-1.46, -2.16, 14.84], [-3.56, -2.7, 15.14], [-1.5, -4.34, 15.2], [-4.34, -0.73, 15.61], [-7.0, 1.08, 15.56], [-0.48, -0.79, 16.12], [-2.35, -3.07, 18.33], [-6.43, 1.4, 17.7], [-4.57, -0.22, 17.82], [-6.67, 3.41, 18.51], [-2.68, 0.05, 18.89], [-0.94, -1.27, 18.52], [-4.19, 2.29, 7.47], [-6.14, 1.72, 8.09], [-4.12, 0.26, 8.1], [-6.98, 3.74, 8.03], [-1.94, 0.09, 8.03], [-5.43, -7.49, 8.92], [-5.22, 0.87, 9.89], [-1.43, 0.19, 10.24], [-7.04, 4.26, 10.24], [-4.5, -8.88, 10.58], [-7.04, -7.04, 10.58], [-4.32, 2.11, 11.5], [-4.47, -6.17, 12.23], [-6.52, -6.87, 12.76], [-4.51, -8.34, 12.76], [-3.35, 0.73, 13.06], [-5.93, 2.6, 13.06], [-5.4, 0.6, 13.95], [-5.5, -7.61, 14.76], [-5.35, 2.73, 15.23], [-3.33, 1.29, 15.23], [-8.3, -6.32, 15.55], [-3.38, -9.94, 15.73], [-4.66, -6.19, 16.29], [-4.34, 1.96, 17.14], [-2.66, -10.04, 17.88], [-8.26, -5.79, 17.69], [-3.32, -8.13, 18.67], [-6.11, -5.76, 18.11], [-5.35, -7.73, 18.19], [-8.22, -3.27, 7.47], [-2.51, -9.4, 8.09], [-8.15, -5.3, 8.1], [-3.35, -7.38, 8.03], [-5.97, -5.47, 8.03], [-7.25, -1.93, 8.92], [-9.25, -4.69, 9.89], [-5.47, -5.37, 10.24], [-3.4, -6.86, 10.24], [-6.32, -3.32, 10.58], [-8.86, -1.47, 10.58], [-8.35, -3.45, 11.5], [-6.29, -0.61, 12.23], [-8.34, -1.31, 12.76], [-6.32, -2.78, 12.76], [-7.39, -4.83, 13.06], [-2.3, -8.52, 13.06], [-9.43, -4.95, 14.0], [-7.41, -2.05, 14.77], [-1.78, -8.36, 15.3], [-7.31, -4.22, 15.19], [-2.55, -6.27, 15.81], [-5.1, -4.25, 15.55], [-6.41, -0.89, 16.36], [-8.4, -3.62, 17.18], [-4.27, -3.91, 19.13], [-2.24, -5.07, 17.56], [-5.43, -2.25, 18.1], [-8.01, 0.04, 18.53], [-7.58, -2.19, 18.48], [-4.05, -4.09, 30.76], [-3.48, -6.64, 30.75], [-5.28, -7.44, 30.97], [-5.68, -3.98, 29.44], [-5.7, -6.06, 29.37], [-4.87, -8.84, 29.38], [-3.34, -6.76, 27.92], [-4.2, -3.97, 27.91], [-7.2, -6.06, 27.89], [-3.77, -5.37, 26.38], [-4.82, -8.87, 26.37], [-5.75, -6.03, 26.37], [-4.23, -3.95, 24.88], [-3.32, -6.77, 24.87], [-5.28, -7.45, 24.88], [-5.68, -3.98, 23.37], [-5.7, -6.06, 23.32], [-4.87, -8.83, 23.31], [-3.32, -6.76, 21.87], [-4.23, -3.96, 21.86], [-7.18, -6.06, 21.71], [-3.73, -5.36, 20.29], [-4.92, -8.96, 20.38], [-5.59, -6.15, 20.35], [-1.03, 0.08, 30.76], [-8.12, 3.09, 30.75], [-2.26, -3.27, 30.97], [-2.66, 0.19, 29.44], [-2.68, -1.89, 29.37], [-1.84, -4.67, 29.38], [-7.98, 2.97, 27.92], [-1.17, 0.2, 27.91], [-4.18, -1.89, 27.89], [-0.74, -1.2, 26.38], [-1.79, -4.7, 26.37], [-2.72, -1.86, 26.37], [-1.2, 0.22, 24.89], [-7.95, 2.96, 24.87], [-2.25, -3.29, 24.88], [-2.67, 0.2, 23.42], [-2.69, -1.9, 23.34], [-1.85, -4.66, 23.3], [-7.99, 2.95, 21.94], [-1.16, 0.2, 21.98], [-4.2, -1.86, 21.83], [-0.76, -1.19, 20.47], [-1.87, -4.62, 20.28], [-2.62, -1.91, 20.44], [-7.88, -1.31, 30.76], [-7.31, -3.86, 30.75], [-9.12, -4.66, 30.97], [-1.85, -6.76, 29.44], [-1.87, -8.84, 29.37], [-8.7, -6.06, 29.38], [-7.18, -3.98, 27.92], [-8.03, -1.19, 27.91], [-3.37, -8.84, 27.89], [-7.6, -2.59, 26.38], [-8.65, -6.09, 26.37], [-1.91, -8.81, 26.37], [-8.07, -1.18, 24.88], [-7.14, -4.0, 24.88], [-9.11, -4.67, 24.87], [-1.87, -6.75, 23.38], [-1.86, -8.85, 23.31], [-8.68, -6.04, 23.3], [-7.16, -3.99, 21.87], [-8.05, -1.19, 21.91], [-3.36, -8.84, 21.8], [-7.62, -2.6, 20.34], [-8.8, -6.06, 20.3], [-1.84, -8.87, 20.34], [-4.86, 2.86, 30.76], [-4.29, 0.31, 30.75], [-6.09, -0.49, 30.97], [-6.49, 2.97, 29.44], [-6.51, 0.89, 29.37], [-5.67, -1.89, 29.38], [-4.15, 0.19, 27.92], [-5.01, 2.98, 27.91], [-8.01, 0.89, 27.89], [-4.58, 1.58, 26.38], [-5.63, -1.92, 26.37], [-6.56, 0.92, 26.37], [-5.03, 3.0, 24.87], [-4.13, 0.17, 24.9], [-6.11, -0.49, 24.89], [-6.48, 2.97, 23.38], [-6.52, 0.88, 23.31], [-5.67, -1.9, 23.37], [-4.19, 0.2, 21.97], [-5.0, 2.97, 21.88], [-8.01, 0.88, 21.75], [-4.61, 1.57, 20.39], [-5.75, -1.78, 20.38], [-6.44, 0.81, 20.28]], "largest_force_eV_per_A": 0.034}, "notes_on_the_results": {"warnings": ["The joined cell has rearranged, moving an atom of Ni in NiS by 1.5 Å, and another search could end elsewhere.", "The crystals have begun to react or mix, and the values include that. These atoms have lost at least half of their shortest bonds to their own crystal, and are bonded to the other: 1 S of NiS (from Ni to Mo)."]}, "run_times": ["structure search with the learned potential PET-MAD and D3 (186 atoms): 460 s on 16 vCPUs (AMD EPYC).", "r²SCAN+rVV10 relaxation of a slab in our DFT code, 5 runs (90 to 186 atoms): 80 to 683 s each on 16 vCPUs (AMD EPYC).", "r²SCAN+rVV10 single point of a slab in our DFT code, 2 runs (186 atoms): 427 to 519 s each on 60 vCPUs (Intel Xeon).", "r²SCAN+rVV10 single point of a slab in our DFT code, 3 runs (90 to 96 atoms): 75 to 120 s each on 16 vCPUs (AMD EPYC, Intel Xeon)."]}